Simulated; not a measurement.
{"formula": "Sc2Se3", "space_group": "Fddd", "property": "core-level binding energy in X-ray photoemission", "of": {"line": "Se 3d5/2"}, "method": {"name": "HSE06 without the valence electrons' spin–orbit coupling, with a core electron taken out of one atom in a supercell of 60 atoms, and the valence electrons relaxed (ΔSCF)", "program": "dft", "known_error": "In our tests without moments, this calculation in HSE06 put 15 measured lines of elements past Ti too low by 0.4 to 2.8 eV, so only differences between one element's crystals should be set against measurements."}, "notes": ["The hole leaves the supercell charged. The DFT code adds 0.22 eV for its periodic images, with the electrons' permittivity of 8.3 to 8.5 that it gives in r²SCAN.", "Counted from the valence band's top, an energy tells as much of that top as of the atom's charge, and a spectrum that is counted from the Fermi level would lie higher.", "The sites of Se are numbered as the structure lists them, and a value without a site is the mean over its atoms.", "The energies are the calculation's own, with no measured line to set their scale. In the supercell, the DFT code's search for a lower state of the electrons was off. Satellites, vibrations and surfaces are left out."], "structure": {"origin_choice": 2, "cell": {"a": 7.724, "b": 10.88, "c": 23.077}, "sites": [["Sc", "16g", 0.125, 0.125, 0.042], ["Sc", "16g", 0.125, 0.125, 0.3762], ["Se", "16e", 0.3704, 0.125, 0.125], ["Se", "32h", 0.1198, 0.3722, 0.2066]], "relaxed_in": "r²SCAN", "starting_structure": "a calculated one from the Materials Project"}, "values": {"binding_energy_from_the_valence_band_top_eV": 52.36, "binding_energy_from_the_valence_band_top_by_site_eV": {"Se1": 52.33, "Se2": 52.37}, "counted_from": "the valence band's top"}, "ground_state": {"method": "r²SCAN", "program": "dft", "energy_above_hull_meV_per_atom": 0, "magnetic_order": "none"}, "notes_on_the_results": {"notes": ["The same calculation in plain r²SCAN gives a mean of 53.53 eV. Part of that difference is the core's own, and alike in all of the element's crystals.", "The remaining notes are on the crystal's structure and ground state.", "At its size, the gap in r²SCAN is typically 20 to 40% too narrow, by our tests, and can be under half the real one."]}, "run_times": {"this_property": ["HSE06 single point (20 atoms, 3×3×3 k-mesh): 29 s on 16 vCPUs (AMD EPYC).", "r²SCAN DFPT permittivity and Born charges with their ground state (20 atoms, 96 k-points, further k-points of its own for the field's response): 72 s on 16 vCPUs (AMD EPYC).", "pydefect, image-charge correction: 2 s on 4 vCPUs (AMD EPYC).", "HSE06 ΔSCF core-level binding energy from a ground state and a spin-polarised core-hole run, 2 runs (60 atoms, 9 k-points): 1.7 to 1.9 h each on 32 vCPUs (Intel Xeon).", "r²SCAN single point (20 atoms, 3×3×3 k-mesh): 14 s on 4 vCPUs (Intel Xeon).", "r²SCAN ΔSCF core-level binding energy from a ground state and a spin-polarised core-hole run, 2 runs (60 atoms, 9 k-points): 3.3 to 3.4 min each on 16 vCPUs (AMD EPYC).", "Together these used 120 vCPU-hours."]}}